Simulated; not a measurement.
{"formula": "CdGaTaO5", "space_group": "C2/c", "property": "relaxed structure and formation energy", "method": {"name": "r²SCAN", "program": "dft", "known_error": "On oxides and halides in our tests, it missed measured formation enthalpies by 0.07 eV per atom and volumes by 1% on average. Its competing phases and elements may have used any of our builds. Put on one zero, their energies agreed within 0.13 meV per atom in nine of ten, but about one magnetic run in fifty ended in another state."}, "notes": ["A learned potential took the relaxation's first steps, and DFT finished it. No distortion of lower symmetry was looked for, except any that an order of spins or orbitals brings, so the crystal may be unstable against one.", "The values with spin–orbit coupling rest on a further run, with no atom moved. All the others leave it out.", "The hull is built from a list of measured and predicted phases of these elements, in the same method. Most of those were relaxed by a learned potential and then loosely by DFT, which in a few left the potential's cell as it was.", "In our tests the cohesive energies of 22 transition metals missed by 0.4 eV per atom on average, and a compound carries its elements' errors in proportion.", "A label such as O1 counts that element's sites, in the structure's order.", "The formation energy is relative to hcp Cd, α-Ga, bcc Ta and O₂ molecules.", "Our list of phases has no other structure of this formula, so none was compared.", "In a wide-gap oxide of Ti, V, Nb, Ta, Mo or W, the gap in r²SCAN is typically 0 to 15% below the measured edge of absorption, by our tests."], "structure": {"cell": {"a": 6.513, "b": 9.15, "c": 7.391, "beta": 113.35}, "sites": [["Cd", "4e", 0, 0.3355, 0.25], ["Ga", "4e", 0, 0.6885, 0.25], ["Ta", "4a", 0, 0, 0], ["O", "4e", 0, 0.0779, 0.25], ["O", "8f", 0.1272, 0.1926, 0.6233], ["O", "8f", 0.1903, 0.4362, 0.9312]], "relaxed_in": "r²SCAN", "before_relaxation": {"source": "a calculated one from the Alexandria database", "space_group": "C2/c", "cell": {"a": 6.62, "b": 9.281, "c": 7.51, "beta": 113.89}, "sites": [["Cd", "4e", 0, 0.3329, 0.25], ["Ga", "4e", 0, 0.6895, 0.25], ["Ta", "4a", 0, 0, 0], ["O", "4e", 0, 0.0748, 0.25], ["O", "8f", 0.1261, 0.1926, 0.6228], ["O", "8f", 0.1926, 0.4355, 0.9283]]}}, "values": {"formation_energy_eV_per_atom": -2.323, "energy_above_hull_meV_per_atom": 49, "cohesive_energy_eV_per_atom": 5.58, "band_gap_eV": 3.08, "gap_is_direct": false, "least_direct_gap_eV": 3.17, "density_g_per_cm3": 7.28, "volume_Å3_per_atom": 12.64, "magnetic_order": "none", "formation_energy_with_spin_orbit_eV_per_atom": -2.32, "band_gap_with_spin_orbit_eV": 3.08, "least_direct_gap_with_spin_orbit_eV": 3.17, "dimensions_of_bonding": 3, "is_polar": false, "nearest_neighbours_Å": {"Ga–O": 1.82, "Ta–O": 1.96, "Cd–O": 2.24}, "neighbours": {"Cd": "7 O (5 at 2.24 to 2.53 and 2 at 2.86 Å) [2 more O at 3.20 Å]", "Ga": "4 O (2 at 1.82 and 2 at 1.83 Å) [GaO₄ tetrahedron, angles 102 to 116°]", "Ta": "6 O (2 at 1.96, 2 at 1.98 and 2 at 2.01 Å) [TaO₆ octahedron, angles 87 to 93°]", "O1": "2 Ta at 1.98 Å (138° apart) and 1 Cd at 2.36 Å", "O2": "1 Ga at 1.83 Å, 1 Ta at 2.01 Å and 2 Cd at 2.24 and 2.86 Å", "O3": "1 Ga at 1.82 Å, 1 Ta at 1.96 Å (Ga–O–Ta 135°) and 1 Cd at 2.53 Å"}, "shortest_distances_of_other_pairs_Å": {"Cd–Ga": 3.23, "Cd–Ta": 3.39, "Ga–Ta": 3.4, "Ta–Ta": 3.7, "Ga–Ga": 4.0}, "lowest_mixture_of_other_formulas": [{"formula": "Cd2Ta2O7", "space_group": "Fd-3m", "share_of_atoms": 0.688, "formation_energy_eV_per_atom": -2.502, "structure_is_from": "the Materials Project"}, {"formula": "Ga2O3", "space_group": "C2/m", "share_of_atoms": 0.312, "formation_energy_eV_per_atom": -2.087, "structure_is_from": "the Materials Project"}], "energy_above_that_mixture_meV_per_atom": 49}, "notes_on_the_results": {"notes": ["Through its 7 O, Cd shares edges with 2 Cd, 1 Ga and 4 Ta, and corners with 4 Ga. Through its 4 O, Ga shares an edge with 1 Cd, and corners with 4 Cd and 4 Ta. Through its 6 O, Ta shares edges with 4 Cd, and corners with 4 Ga and 2 Ta (Ta–O–Ta 138°).", "No moments survive from a start with parallel spins.", "The band gap is indirect, from a point near k = (0.25, 0.04, −0.21) to Γ. At their nearest, the two edges' k-points lie 0.26 Å⁻¹ apart. The least direct gap lies at Γ. Here k is in the reciprocal axes of the conventional cell."]}, "run_times": {"relaxation_and_ground_state": ["The learned potential PET-MAD, first guess at the structure, which DFT may not use (16 atoms): 13 s on 4 vCPUs (Intel Xeon).", "r²SCAN single point, 2 runs (16 atoms): 15 s (30 k-points) and 30 s (48 k-points, spin-polarised) on 4 vCPUs (Intel Xeon).", "r²SCAN single point (16 atoms, 192 k-points): 10 s on 16 vCPUs (Intel Xeon).", "r²SCAN relaxation (16 atoms, 48 k-points, 6 steps): 9 s on 16 vCPUs (Intel Xeon).", "r²SCAN single point with band energies (16 atoms, 48 k-points, bands at 117 k-points): 7 s on 16 vCPUs (AMD EPYC).", "r²SCAN single point with band energies, 2 runs (16 atoms, 48 k-points): 25 s (bands at 20 k-points) and 25 s (bands at 15 k-points) on 4 vCPUs (Intel Xeon).", "r²SCAN+SOC single point with band energies (16 atoms, 30 k-points, bands at 13 k-points): 11 s on 16 vCPUs (Intel Xeon).", "Together these used 17 vCPU-minutes."]}}